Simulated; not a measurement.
{"formula": "FeCo3Ga2", "space_group": "P-3m1", "property": "surface energy and work function", "of": {"face": "(1 0 -1 1)", "termination": "half a plane of Ga, with 3 Co at 0.81 Å beneath it as cut"}, "method": {"name": "r²SCAN on a slab", "program": "dft", "known_error": "In our r²SCAN tests on four faces of Fe and Ni, work functions were 0.25 to 1.0 eV too low, and Fe's mean surface energy matched measurement; other magnets' are untested."}, "notes": ["The slab was started in the crystal's magnetic order, and no other was tried at the face.", "The surface stress is rough: in our test on one face of a metal, it went from 0.8 to 1.9 N/m with the mesh and the thickness.", "The moments are sizes, for each element's outermost atoms, however deep those lie. Each is within a sphere whose radius is about 0.4 of its atom's shortest bond, so a change in that bond at the face changes the value by that alone.", "The cut leaves half of one plane on each side, and a face that ends in a whole plane can have very different values.", "The slab is bare and stoichiometric. A learned potential (PET-OMat) chose its cut and starting positions, from which r²SCAN relaxed it. A reconstruction may have been missed, and no other thickness was tried.", "The remaining notes are on the crystal's structure and ground state.", "r²SCAN puts the magnetic metals Cr, Fe and Co too low in energy beside many of their compounds, so one that has been made can seem unstable, most of all where that element is among its competing phases.", "r²SCAN can give a metal moments that are too large, or that the real one lacks, and can choose the wrong order."], "caution": "The crystal's structure or ground state is in some doubt; see the notes after the results.", "structure": {"cell": {"a": 4.02, "c": 9.912}, "sites": [["Fe", "2d", "1/3", "2/3", 0.1647], ["Co", "2c", 0, 0, 0.2497], ["Co", "2d", "1/3", "2/3", 0.4172], ["Co", "2d", "1/3", "2/3", 0.9169], ["Ga", "1a", 0, 0, 0], ["Ga", "1b", 0, 0, 0.5], ["Ga", "2d", "1/3", "2/3", 0.6724]], "relaxed_in": "r²SCAN", "starting_structure": "a guess, made by putting other elements into another crystal's structure, and relaxing or resizing it with learned potentials", "slab": {"atoms": 96, "thickness_A": 13.1, "surface_cell": {"a": 4.02, "b": 21.01, "gamma": 90.0}}}, "values": {"surface_energy_J_per_m2": 2.4, "work_function_eV": 4.54, "tensile_surface_stress_averaged_over_directions_N_per_m": 2.0, "outer_atoms_move_out_from_slab_middle_A": {"Ga": -0.1}, "moment_within_spheres_of_topmost_atoms_μB": {"Co": {"least": 1.27, "greatest": 1.88}, "Fe": 2.92}, "their_moment_within_spheres_in_the_crystal_μB": {"Co": {"least": 0.88, "greatest": 1.4}, "Fe": 2.99}}, "ground_state": {"method": "r²SCAN", "program": "dft", "energy_above_hull_meV_per_atom": 8, "magnetic_order": "antiferromagnetic"}, "notes_on_the_results": {"notes": ["The cut breaks 33.1 Co–Ga (2.45 to 2.53 Å), 21.3 Co–Co (2.84 to 2.85 Å), 11.8 Fe–Ga (2.83 to 2.84 Å), 9.5 Fe–Co (2.46 to 2.47 Å) and 9.5 Ga–Ga (2.88 Å) bonds per nm², for the two new faces together.", "Another cut of this face gives 2.32 J/m².", "The remaining notes are on the crystal's structure and ground state.", "Learned potentials relaxed some other structures of this formula and put them higher, and DFT didn't calculate them, so one may still be lower."]}, "run_times": {"this_property": ["The learned potential PET-OMat, first guess at the structure, which DFT may not use (24 atoms): 10 s on 4 vCPUs (AMD EPYC).", "The learned potential PET-OMat, screening and relaxations of candidate slabs, 3 runs (at most 96 atoms): from 24 s (1 face) to 2.3 min (6 faces) on 16 vCPUs (AMD EPYC), summing to 3.8 min.", "r²SCAN relaxation in a fixed cell, 7 runs (spin-polarised, cell with vacuum): from 46 s (24 atoms, 81 k-points, 5 steps) to 18 min (96 atoms, 18 k-points, 7 steps) on 16 vCPUs (AMD EPYC), summing to 52 min.", "r²SCAN single point, 11 runs (spin-polarised): from 39 s (24 atoms, 784 k-points) to 23 min (96 atoms, 42 k-points, cell with vacuum) on 16 vCPUs (AMD EPYC), summing to 75 min.", "Together these used 35 vCPU-hours.", "These runs were for 7 cuts of its faces together."]}}